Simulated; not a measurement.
{"formula": "Cu2TcBr6", "space_group": "R-3", "property": "magnetic ground state among collinear orders", "method": {"name": "r²SCAN+rVV10", "program": "dft", "known_error": "On insulators without a U in our tests, it told rightly whether a magnet has a net moment or is an antiferromagnet in 124 of 135, missed measured ordered moments by 0.4 μB on average, and gave an order to 9 of 22 that really have none. Its competing phases and elements may have used any of our builds. Put on one zero, their energies agreed within 0.13 meV per atom in nine of ten, but about one magnetic run in fifty ended in another state."}, "notes": ["The moments are spins alone, and a site's is that within a sphere whose radius is about 0.4 of its atom's shortest bond. That holds only a third to three quarters of a 4d or 5d ion's spin.", "Without a U, the gap in r²SCAN+rVV10 of a compound with moments on an open d shell can be several times too narrow."], "caution": "Some of these results are doubtful; see the notes after them.", "values": {"magnetic_order": "antiferromagnetic", "kind_of_order_is_decided_in_this_method": true, "net_moment_μB_per_formula_unit": 0.0, "site_moments_μB": {"Tc": [2.07, -2.07]}, "list_of_orders": [{"order": "the ground state's order (spins opposed in 2/3 of the Tc–Tc pairs at 6.54 Å and 2/3 at 7.18 Å)", "energy_meV_per_magnetic_atom": -19.3}, {"order": "spins opposed in 2/3 of the Tc–Tc pairs at 6.54 Å and 1/3 at 7.18 Å", "energy_meV_per_magnetic_atom": -17.4}, {"order": "spins opposed in none of the Tc–Tc pairs at 6.54 Å and all at 7.18 Å", "energy_meV_per_magnetic_atom": -5.1}, {"order": "parallel spins", "energy_meV_per_magnetic_atom": 0}]}, "structure": {"cell": {"a": 6.541, "c": 18.282}, "sites": [["Cu", "6c", 0, 0, 0.2599], ["Tc", "3a", 0, 0, 0], ["Br", "18f", 0.0191, 0.322, 0.0812]], "relaxed_in": "r²SCAN+rVV10", "starting_structure": "a calculated one, made by putting other elements into a structure from the Materials Project or the Crystallography Open Database and relaxing it with the learned potential PET-OMat"}, "ground_state": {"method": "r²SCAN+rVV10", "program": "dft", "energy_above_hull_meV_per_atom": 0}, "notes_on_the_results": {"notes": ["By their coarse meshes of k-points, the list's energies can be several meV off.", "Spins are opposed in 2/3 of the Tc–Tc pairs at 6.54 Å and in 2/3 at 7.17 Å. The spins form alternating (012) layers, 4.8 Å apart. With its spins parallel, the net moment is 3.00 μB per formula unit, which counts the spin outside the spheres too.", "This is the lowest state found from nine collinear starts. The list's distances and energies, per Tc, are from rougher runs with fewer k-points, on the structure relaxed from parallel spins. With the two compared states relaxed and with the full k-points, this state lies 19.7 meV per Tc below parallel spins. The list leaves out the state without moments, which lies at +992.", "By our own fit to the orders' energies, the Tc–Tc pairs at 6.54 Å favour opposed spins, yet this order has 1/3 of them parallel. So a non-collinear order, which this search leaves out, is likely to be lower.", "In its magnetic order, a distortion strains the crystal by up to 0.2% and shifts atoms by up to 0.01 Å, which is averaged out in the structure that is given."]}}